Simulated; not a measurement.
{"formula": "MoPt", "space_group": "Pmma", "property": "relaxed structure and ground state", "method": {"name": "PBEsol", "program": "dft", "in_general": "The crystal is relaxed with density functional theory in a plane-wave PAW code, using PBEsol, a GGA functional, with spin. DFT starts from a learned potential's guess (PET-MAD or PET-OMat) where that lies near the starting structure, and from the starting structure too where the guess goes far. A few collinear magnetic orders are tried wherever a moment survives, and the relaxation keeps the starting symmetry unless such an order lowers it. All this is at 0 K, for perfectly ordered crystals, without zero-point energy, spin–orbit coupling, a Hubbard U or long-range dispersion forces."}, "values": {"volume_Å3_per_atom": 14.87, "density_g_per_cm3": 16.24, "formation_energy_eV_per_atom": -0.359, "band_gap_eV": 0.0, "magnetic_order": "none"}, "structure": {"cell": {"a": 4.454, "b": 2.718, "c": 4.914}, "sites": [["Mo", "2e", 0.25, 0, 0.1636], ["Pt", "2f", 0.25, 0.5, 0.6642]], "relaxed_in": "PBEsol", "starting_structure": "a calculated one from the Materials Project", "before_relaxation": {"space_group": "Pmma", "cell": {"a": 4.477, "b": 2.734, "c": 4.958}, "sites": [["Mo", "2e", 0.25, 0, 0.1618], ["Pt", "2f", 0.25, 0.5, 0.6627]]}}, "notes_on_the_results": {"notes": ["Relaxed MoPt: space group Pmma, 4 atoms in the primitive cell, 14.87 Å³ per atom, 16.24 g/cm³", "Neighbours: Mo has 4 Mo (2 at 2.72 and 2 at 2.75 Å) and 8 Pt (4 at 2.74 and 4 at 2.81 Å) [anticuboctahedron]. Pt has 4 Pt (2 at 2.72 and 2 at 2.75 Å) and 8 Mo (4 at 2.74 and 4 at 2.81 Å) [anticuboctahedron].", "Formation energy: −0.359 eV per atom, from bcc Mo (space group Im-3m) and fcc Pt (space group Fm-3m).", "Magnetism: no moments. No lower state came from starting with parallel or opposed spins.", "Band gap (PBEsol): none, so it is a metal. The density of states at the Fermi level, averaged over about 0.1 eV, is 0.80 per eV per atom."]}, "run_times": {"this_calculation": ["PBEsol single point, 17 runs: from 3 s (4 atoms, 144 k-points, spin-polarised) to 14 s (8 atoms, 264 k-points, spin-polarised, light settings) on 4 vCPUs (AMD EPYC), summing to 2.0 min.", "PBEsol relaxation (4 atoms, 600 k-points, 6 steps): 6 s on 4 vCPUs (AMD EPYC).", "PBEsol relaxation (4 atoms, 3,520 k-points, 5 steps): 9 s on 16 vCPUs (AMD EPYC).", "PBEsol single point with band energies (4 atoms, 672 k-points, bands at 576 k-points): 7 s on 4 vCPUs (AMD EPYC).", "Together these used 11 vCPU-minutes."]}}